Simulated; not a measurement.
{"formula": "Sc5Ga2Sb", "space_group": "I4/mcm", "property": "plasma frequency and Fermi velocity", "method": {"name": "r²SCAN", "program": "The DFT code and BoltzTraP2 26.3.1", "known_error": "In our tests on 28 metals, its plasma frequencies missed the measured ones by 13% in the median and were mostly too high, most of all in the magnets Fe and FeSn, at 1.7 and 2.6 times the measured."}, "notes": ["BoltzTraP2 interpolated the bands from 399 irreducible k-points. The sums over the Fermi surface are at 300 K, without spin–orbit coupling. The plasma frequency is Drude's, unscreened. All electrons are taken to have one mean free path λ, which isn't calculated. Correlations that make electrons heavier are left out.", "These are the figures of the magnetic order that is given, and can change much with that order."], "caution": "The crystal's structure or ground state is in some doubt; see the notes after the results.", "structure": {"cell": {"a": 7.339, "c": 12.759}, "sites": [["Sc", "4c", 0, 0, 0], ["Sc", "16l", 0.161, 0.661, 0.1447], ["Ga", "8h", 0.368, 0.868, 0], ["Sb", "4a", 0, 0, 0.25]], "relaxed_in": "r²SCAN", "starting_structure": "a calculated one from the Alexandria database"}, "values": {"plasma_frequency_eV": 2.05, "rms_fermi_velocity_1e5_m_per_s": 2.05, "resistivity_times_mean_free_path_1e-16_ohm_m2": 27.2, "spin_polarisation_of_current_percent": 39}, "ground_state": {"method": "r²SCAN", "program": "dft", "energy_above_hull_meV_per_atom": 9, "magnetic_order": "ferromagnetic"}, "notes_on_the_results": {"notes": ["The resistivity times λ is 27.1 × 10⁻¹⁶ Ω m² in the ab plane and 27.4 along c, with a harmonic mean of 27.2.", "The mean plasma frequency is 1.71 eV for the majority spin and 1.13 eV for the minority spin, which add in squares. In these sums the two spins have 0.70 and 0.12 states per eV and atom, with root-mean-square velocities of 1.85 and 2.93 × 10⁵ m/s. With one relaxation time, the current's spin polarisation is 39%, in favour of the majority spin.", "The remaining notes are on the crystal's structure and ground state.", "DFT often gives a metal weak moments that the real one lacks, so this one's may not be real."]}, "run_times": {"this_property": ["r²SCAN single point with band energies, 7 runs (16 atoms, 256 k-points, spin-polarised): from 28 s (bands at 30 k-points) to 1.7 min (bands at 320 k-points) on 16 vCPUs (AMD EPYC), summing to 8.4 min.", "BoltzTraP2, band interpolation and Boltzmann transport, 4 runs (16 atoms): from 6 s (18 bands, 30 irreducible k-points) to 7 s (19 bands, 399 irreducible k-points) on 4 vCPUs (AMD EPYC), summing to 25 s.", "Together these used 2.3 vCPU-hours."]}}